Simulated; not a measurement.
{"formula": "C13H12N4O3S", "space_group": "P2_1/m", "property": "band gap", "method": {"name": "HSE06, without phonons or spin–orbit coupling, but for the values that name the coupling", "program": "dft", "known_error": ""}, "notes": ["HSE06's band edges were sought on its k-mesh, at points where the ground state's bands lie at or near their edges, and where its own levels pointed to a narrower gap. So a place that symmetry doesn't fix is usually taken from those bands, and is only rough.", "Coordinates of k are in the reciprocal axes of the conventional cell."], "structure": {"cell": {"a": 8.134, "b": 6.435, "c": 12.414, "beta": 98.02}, "sites": [["C", "2e", 0.0187, 0.25, 0.0122], ["C", "2e", 0.0243, 0.25, 0.3714], ["C", "2e", 0.0566, 0.25, 0.1849], ["C", "2e", 0.0604, 0.25, 0.9037], ["C", "2e", 0.0607, 0.25, 0.7171], ["C", "2e", 0.2298, 0.25, 0.7536], ["C", "2e", 0.3044, 0.25, 0.3233], ["C", "2e", 0.3635, 0.25, 0.6878], ["C", "2e", 0.7042, 0.25, 0.9721], ["C", "2e", 0.7537, 0.25, 0.4277], ["C", "2e", 0.7714, 0.25, 0.2306], ["C", "2e", 0.8864, 0.25, 0.1542], ["C", "2e", 0.9638, 0.25, 0.8021], ["H", "2e", 0.0128, 0.25, 0.6311], ["H", "2e", 0.3205, 0.25, 0.5992], ["H", "2e", 0.3635, 0.25, 0.2502], ["H", "2e", 0.6083, 0.25, 0.0248], ["H", "2e", 0.6245, 0.25, 0.3912], ["H", "2e", 0.8294, 0.25, 0.7893], ["H", "4f", 0.2181, 0.6117, 0.5222], ["H", "4f", 0.3072, 0.6112, 0.0789], ["H", "4f", 0.3416, 0.1114, 0.3712], ["O", "2e", 0.0832, 0.25, 0.468], ["O", "2e", 0.5112, 0.25, 0.7242], ["O", "2e", 0.6196, 0.25, 0.2109], ["N", "2e", 0.1253, 0.25, 0.2915], ["N", "2e", 0.1389, 0.25, 0.0987], ["N", "2e", 0.854, 0.25, 0.339], ["N", "2e", 0.8638, 0.25, 0.042], ["S", "2e", 0.2701, 0.25, 0.8933]], "relaxed_in": "r²SCAN+rVV10", "starting_structure": "a measured one from the Crystallography Open Database"}, "values": {"band_gap_eV": 2.5, "gap_type": "indirect, but nearly direct", "valence_top_at": "zone-boundary point k = (0.5, 0, 0)", "conduction_bottom_at": "near k = (0.5, 0.25, −0.5)", "least_direct_gap_eV": 2.52, "least_direct_gap_at": "zone-boundary point k = (0.5, 0, 0)", "band_gap_with_spin_orbit_eV": 2.5}, "ground_state": {"method": "r²SCAN+rVV10", "program": "dft", "energy_above_hull_meV_per_atom": 214, "band_gap_eV": 1.85, "magnetic_order": "none"}, "notes_on_the_results": {"notes": ["Spin–orbit coupling doesn't change the gap in r²SCAN on this structure, and so is taken not to change HSE06's.", "The remaining notes are on the crystal's structure and ground state.", "Its volume ends 6% smaller than in the measured structure from which it began. The calculation leaves out thermal and zero-point expansion."]}, "run_times": {"this_property": ["HSE06 single point with band energies (66 atoms, 18 k-points, bands at 7 k-points): 68 s on 32 vCPUs (Intel Xeon).", "r²SCAN single point, 2 runs (66 atoms): 16 s (18 k-points) and 32 s (60 k-points) on 16 vCPUs (Intel Xeon).", "r²SCAN single point with band energies, 2 runs (66 atoms, 18 k-points): 12 s (bands at 37 k-points) and 22 s (bands at 45 k-points) on 16 vCPUs.", "r²SCAN+SOC single point with band energies (66 atoms, 18 k-points, with a search for the band edges over many further k-points): 38 s on 16 vCPUs (Intel Xeon).", "Together these used 68 vCPU-minutes.", "Of these, the runs added for a study of the band edges with spin–orbit coupling (methods run: r²SCAN, r²SCAN+SOC) used 32 vCPU-minutes.", "A calculation may also rest on runs that weren't added for it."]}}